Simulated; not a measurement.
{"formula": "Zn4Te3Se", "space_group": "P-43m", "property": "point defect", "of": {"defect": "F on Se's site"}, "method": {"name": "HSE06 supercell at one k-point, with the atoms held where r²SCAN+rVV10 left them after a search in PBEsol, and corrected for its size", "program": "VASP 6.6.1, with our DFT code for the band gap and the permittivities, and pydefect 0.10.1 for the correction", "known_error": "Twenty donors' levels were 0.13 eV from measured ones on average, but the eight deeper than 0.1 eV were 0.3 off and the worst 1.2."}, "notes": ["Charges from +1 to −1 were calculated, in a supercell of 48 atoms whose images lie 10.3 Å apart. There, at one mean-value k-point, away from Γ, VASP relaxed nine defect structures with PBEsol, and then, with r²SCAN+rVV10, the best at each charge that the defect held. A relaxation stops, often at its first step in the second functional, once it is predicted to gain under 4 meV more in the first or 8 meV in the second, and that gain is counted. One that runs out of steps may have up to 50 meV left. The size correction (after Kumagai and Oba) uses a static permittivity of 10.2.", "Only the nearest neighbours are listed, so longer bonds may be left out.", "The remaining notes are on the crystal's structure and ground state.", "The gap in r²SCAN+rVV10 is typically 20 to 30% too narrow, by our tests.", "With spin–orbit coupling a gap in r²SCAN+rVV10 is usually too narrow, so it needn't be nearer the real one than the gap without."], "structure": {"cell": {"a": 5.974}, "sites": [["Zn", "4e", 0.2406, 0.2406, 0.2406], ["Te", "3c", 0, 0.5, 0.5], ["Se", "1a", 0, 0, 0]], "relaxed_in": "r²SCAN+rVV10", "starting_structure": "an ordered model of a disordered alloy, made by putting other elements into a structure from the Materials Project or the Crystallography Open Database and relaxing it with the learned potential PET-OMat"}, "values": {"host_band_gap_eV": 2.08, "stable_charges": [1, -1], "transition_levels": [{"charges": "+1/-1", "above_valence_band_eV": 1.55, "below_conduction_band_eV": 0.54}]}, "ground_state": {"method": "r²SCAN+rVV10", "program": "our DFT code", "energy_above_hull_meV_per_atom": 18, "magnetic_order": "none"}, "notes_on_the_results": {"notes": ["VASP then ran HSE06 on three of the defect's structures and on the perfect cell, with the atoms held. Those are the states that were stable in r²SCAN or might become so, and the hybrid hasn't tested any other charge. The valence-band top is the perfect cell's highest level, moved by r²SCAN's step from its k-point to the true top, and the gap of 2.1 eV is HSE06's by our DFT code. These values leave out spin–orbit coupling, which narrows the ground state's gap by 0.24 eV.", "As the Fermi level rises through the gap, the defect's charge goes from +1 to −1. (+1/−1) lies 1.55 eV above the valence-band top and 0.54 eV below the conduction-band bottom. It takes more than one electron at once (negative U), and there the charge 0 lies 0.52 eV higher by a hydrogen-like estimate.", "Counting from the valence-band top, the study from r²SCAN+rVV10's energies, in the same gap, has (+1/−1) at 1.37 eV.", "At a charge of +1, it has 2 Zn at 2.00 Å, where Se had 4 Zn at 2.49 Å, and lies 0.8 Å off the site, and 2 Zn atoms have moved 0.7 Å away from the defect's site. At a charge of −1, it has 2 Zn at 2.01 Å, where Se had 4 Zn at 2.49 Å, and lies 1.2 Å off the site, and one Zn atom has moved 1.1 Å towards the defect's site."]}, "run_times": {"this_property": ["Our DFT code, r²SCAN single point, 2 runs (8 atoms): 5 s (54 k-points) and 8 s (256 k-points) on 4 vCPUs (AMD EPYC 9R45).", "Our DFT code, r²SCAN single point with band energies, 3 runs (8 atoms): from 6 s (5×5×5 k-mesh, bands at 4 k-points) to 14 s (54 k-points, bands at 19 k-points) on 4 vCPUs, summing to 33 s.", "Our DFT code, HSE06 single point with band energies (8 atoms, 54 k-points, bands at 1 k-point): 15 s on 16 vCPUs (AMD EPYC).", "Our DFT code, r²SCAN DFPT Γ-point phonons, permittivity and Born charges with their ground state (8 atoms, 5×5×5 k-mesh, 5×5×5 k-mesh for the density and further k-points of its own for the field's response): 30 s on 16 vCPUs (AMD EPYC).", "pydefect, finite-size charge corrections, 10 runs: 2 to 3 s each on 4 vCPUs (Intel Xeon), summing to 21 s.", "Its runs, timed or not, include those on the perfect crystal, and the semilocal search for the defect's structures."]}}